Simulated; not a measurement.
{"subject": "Diffusion of Sn along the coincidence interface of Ir(111) with Si-terminated 3C-SiC(111)", "series": ["Solutes and the host's own atoms diffusing along the coincidence interface of Ir(111) with Si-terminated 3C-SiC(111), in which the moving element changes", "Diffusion of Sn along interfaces of Ir (fcc), in which the liner or cap changes"], "method": "Plane-wave PAW r²SCAN, at a cutoff of 570 eV, with no spin–orbit coupling, zero-point energy, tunnelling or entropy. The periodic cell has 144 sites and one defect, 9.4 Å from its images. Its size is fixed, as are the atoms at its second interface, 13.2 Å away through the Ir and 10.3 Å on the other side. The perfect crystal's cell has 108 sites, and meshes that are about as dense. A learned potential proposed the defect's forms and the hops between them, some of several atoms at once, from 4.5 Å into the Ir, where heights are negative, to 1.0 Å beyond the interface. The guest wasn't tried on the sites of the SiC or inside that, where it may lie lower. An optimiser of ours then relaxed on r²SCAN's forces the forms that might be lowest, and the forms and saddles of the lowest routes, aiming at 0.03 eV/Å, on 6 k-points and with a Gaussian smearing of 0.25 eV. Those runs had no spin. It passed by those of the host's hops that the potential, corrected by the case's DFT results, put about 0.3 eV or more under their route's top. Hops in which atoms pass from site to site in a ring round the cell were left out. Each relaxed hop was traced from end to end, in steps that move no atom by more than about 1 Å, so a short one may have no points but its ends and its top. No frequencies were calculated. Each energy is a single point on 31 k-points, with a search for lower electronic states, extrapolated from a smearing of 0.15 eV. There the program solves a few k-points and interpolates to the rest, and the search's trials take a coarser mesh. The other methods are such single points on r²SCAN's deciding structures, on 31 k-points, scaled to their own volume of Ir: PBEsol (390 eV, lengths × 0.9959) and RPBE (390 eV, lengths × 1.011). Lengths, charges and moments are r²SCAN's. A route is a chain of hops that carries Sn on without end, at least partly along the named direction, and its migration barrier is its highest point over that defect's lowest form. A guest and its vacancy or extra atom travel together, within about half the cell's width, so routes on which they part are left out. Each activation energy counts from the lowest state in its own cell, so where the interface binds the mover it can have a higher one than the crystal and still carry more. An activation energy adds the cost of forming that defect from the lowest state of Sn in the same cell, with the host's atoms taken from or given to the perfect crystal.", "known_errors": "In random cases without a gap, a second search, twice as hard and on another potential, changed the easiest direction's value by 0.03 eV on average (2% of the mean value), and by over 0.1 eV in 4 of 32, and the other direction's by 0.02 eV on average (1% of the mean value), and by over 0.1 eV in 3 of 32. In tests, mostly of metals' grain boundaries, a new search in a cell of about twice the area changed the easiest direction's value by 0.15 eV on average (8% of the mean value), and by over 0.1 eV in 7 of 12, and the other direction's by 0.13 eV on average (6% of the mean value), and by over 0.1 eV in 3 of 11. One ordered boundary or interface at 0 K isn't a real one, which is more disordered and has many routes.", "lab_check": "This sort missed its lab check, of activation energies along wires' interfaces. Differences between liners or caps were off by 0.39 eV, or 128% of their measured size. Real liners and caps are often amorphous, and ours are crystals.", "clean_interface": {"method": "r²SCAN", "surface_cells_of_wire_and_partner": [4, 3], "angle_between_their_shortest_lattice_vectors_deg": 30.0, "wire_strain_percent": 0, "partner_principal_strains_percent": [1.9, 1.9], "wire_thickness_A": 13.2, "partner_thickness_A": 10.3, "wire_atoms_in_a_full_layer": 12, "wire_atoms_added_at_the_interface": 0, "wires_outer_layers": [{"atoms": 12, "spacing_from_the_partners_first_layer_A": 2.29}], "pairs_across_the_interface": {"Ir-C": {"shortest_A": 2.82}, "Ir-Si": {"shortest_A": 2.41, "within_3.02_A": {"pairs_per_nm2": 23.4, "mean_A": 2.69}}}, "work_of_separation_J_m2": 4.42, "work_of_parting_one_layer_within_the_wire_J_m2": 4.22, "found_by": "learned potentials' searches over translations and the number of the wire's atoms, with the lowest forms relaxed in r²SCAN. The orientation and termination were chosen, and the interface was kept sharp."}, "in_the_perfect_crystal": [{"defect": "Sn on a site", "searched": {"PET-MAD": {"starts": 5, "forms": 1}, "r²SCAN": {"forms": 1}}, "forms": [{"form": "A", "Sn": {"neighbours_A": {"Ir": [2.76, 2.76, 2.76, 2.76, 2.76, 2.76, 2.76, 2.76, 2.76, 2.76, 2.76, 2.76]}, "next_atom_beyond_those_A": 3.84, "Voronoi_volume_A3": 14.9, "from_the_nearest_Ir_site_A": 0.0, "Bader_charge_e": 1.2}, "over_the_lowest_form_eV": {"r²SCAN": 0.0}}], "lowest_form_over_the_lowest_state_of_Sn_here_eV": {"r²SCAN": 0.0, "PBEsol": 0.0, "RPBE": 0.0}}, {"defect": "Sn in place of Ir, with one Ir vacancy", "searched": {"PET-MAD": {"starts": 20, "forms": 4, "paths": 8}, "r²SCAN": {"forms": 2, "paths": 2}}, "forms": [{"form": "A", "Sn": {"neighbours_A": {"Ir": [2.68, 2.68, 2.68, 2.68, 2.76, 2.76, 2.85, 2.85, 2.85, 2.85, 2.92]}, "next_atom_beyond_those_A": 3.67, "Voronoi_volume_A3": 16.5, "from_the_nearest_Ir_site_A": 0.2, "Bader_charge_e": 1.15}, "emptiest_Ir_site_before_it_was_emptied": {"neighbours_A": {"Ir": [2.72, 2.72, 2.72, 2.72, 2.72, 2.72, 2.72, 2.72, 2.72, 2.72, 2.72, 2.72]}, "next_atom_beyond_those_A": 3.84, "Voronoi_volume_A3": 14.2}, "nearest_atom_to_that_site_now_A": 2.52, "Sn_to_that_A": 2.52, "over_the_lowest_form_eV": {"r²SCAN": 0.0}}, {"form": "B", "Sn": {"neighbours_A": {"Ir": [2.75, 2.76, 2.76, 2.76, 2.76, 2.77, 2.77, 2.77, 2.77, 2.77, 2.78, 2.78]}, "next_atom_beyond_those_A": 3.83, "Voronoi_volume_A3": 15.0, "from_the_nearest_Ir_site_A": 0.01, "Bader_charge_e": 1.18}, "emptiest_Ir_site_before_it_was_emptied": {"neighbours_A": {"Ir": [2.72, 2.72, 2.72, 2.72, 2.72, 2.72, 2.72, 2.72, 2.72, 2.72, 2.72, 2.72]}, "next_atom_beyond_those_A": 3.84, "Voronoi_volume_A3": 14.2}, "nearest_atom_to_that_site_now_A": 2.64, "Sn_to_that_A": 4.7, "over_the_lowest_form_eV": {"r²SCAN": 0.46}}], "lowest_form_over_the_lowest_state_of_Sn_here_eV": {"r²SCAN": 1.21, "PBEsol": 1.41, "RPBE": 1.12}, "main_hops": [{"hop": 1, "between_forms": ["A", "A"], "atoms_that_move_A": [["Sn", 2.32]], "Sn_at_the_top": {"neighbours_A": {"Ir": [2.5, 2.51, 2.51, 2.51]}, "next_atom_beyond_those_A": 3.02, "Voronoi_volume_A3": 18.4, "Bader_charge_e": 1.15}, "top_over_its_two_ends_eV": {"r²SCAN": [0.81, 0.81]}, "top_over_the_lowest_form_eV": {"r²SCAN": 0.81}}, {"hop": 2, "between_forms": ["A", "B"], "atoms_that_move_A": [["Ir", 2.61]], "Ir_at_the_top": {"neighbours_A": {"Ir": [2.48, 2.49, 2.49, 2.5, 2.87, 2.91, 2.94, 2.95]}, "next_atom_beyond_those_A": 3.42, "Voronoi_volume_A3": 17.7, "Bader_charge_e": 0.06}, "top_over_its_two_ends_eV": {"r²SCAN": [2.67, 2.21]}, "top_over_the_lowest_form_eV": {"r²SCAN": 2.67}}], "lowest_route_in_any_direction": {"hops_in_a_repeat": 7, "repeat_A": 2.72, "highest_hop": 2, "migration_barrier_eV": {"r²SCAN": 2.67, "PBEsol": 2.8, "RPBE": 2.5}}}, {"defect": "Sn as an interstitial, or on a site beside an interstitial Ir atom", "not_calculated": "The learned potential put this defect's forms, and any routes that it found, over 1 eV above another's."}], "at_the_interface": [{"defect": "Sn on a site", "searched": {"PET-MAD": {"starts": 20, "forms": 4}, "r²SCAN": {"forms": 1}}, "forms": [{"form": "A", "Sn": {"height_A": -1.11, "neighbours_A": {"Ir": [2.65, 2.65, 2.65, 2.79, 2.79, 2.79, 2.84, 2.84, 2.84], "C": [2.81], "Si": [3.0, 3.0, 3.0]}, "next_atom_beyond_those_A": 3.86, "Voronoi_volume_A3": 15.5, "from_the_nearest_Ir_site_A": 0.04, "Bader_charge_e": 1.11}, "over_the_lowest_form_eV": {"r²SCAN": 0.0}}], "lowest_form_over_the_lowest_state_of_Sn_here_eV": {"r²SCAN": 0.0, "PBEsol": 0.0, "RPBE": 0.0}}, {"defect": "Sn in place of Ir, with one Ir vacancy", "searched": {"PET-MAD": {"starts": 96, "forms": 65, "paths": 265}, "r²SCAN": {"forms": 24, "paths": 23, "further_tops_looked_at": 20}}, "forms": [{"form": "A", "Sn": {"height_A": -1.11, "neighbours_A": {"Ir": [2.64, 2.64, 2.64, 2.79, 2.79, 2.79, 2.93, 2.93, 2.93], "C": [2.81], "Si": [2.99, 2.99, 3.0]}, "next_atom_beyond_those_A": 3.86, "Voronoi_volume_A3": 15.8, "from_the_nearest_Ir_site_A": 0.05, "Bader_charge_e": 1.15}, "emptiest_Ir_site_before_it_was_emptied": {"height_A": -1.15, "neighbours_A": {"Ir": [2.67, 2.67, 2.67, 2.7, 2.7, 2.7, 2.77, 2.77, 2.77], "C": [2.82], "Si": [2.97, 2.97, 2.97]}, "next_atom_beyond_those_A": 3.84, "Voronoi_volume_A3": 14.8}, "nearest_atom_to_that_site_now_A": 2.51, "Sn_to_that_A": 5.44, "over_the_lowest_form_eV": {"r²SCAN": 0.0}}, {"form": "B", "Sn": {"height_A": -3.3, "neighbours_A": {"Ir": [2.68, 2.7, 2.74, 2.74, 2.76, 2.76, 2.79, 2.8, 2.82, 2.86, 2.87]}, "next_atom_beyond_those_A": 3.61, "Voronoi_volume_A3": 16.3, "from_the_nearest_Ir_site_A": 0.14, "Bader_charge_e": 1.15}, "emptiest_Ir_site_before_it_was_emptied": {"height_A": -3.37, "neighbours_A": {"Ir": [2.71, 2.71, 2.71, 2.71, 2.71, 2.71, 2.72, 2.72, 2.72, 2.73, 2.73, 2.73]}, "next_atom_beyond_those_A": 3.82, "Voronoi_volume_A3": 14.2}, "nearest_atom_to_that_site_now_A": 2.59, "Sn_to_that_A": 2.59, "over_the_lowest_form_eV": {"r²SCAN": 0.74}}, {"form": "C", "Sn": {"height_A": -3.31, "neighbours_A": {"Ir": [2.69, 2.7, 2.72, 2.74, 2.74, 2.8, 2.81, 2.82, 2.83, 2.87, 2.88]}, "next_atom_beyond_those_A": 3.61, "Voronoi_volume_A3": 16.4, "from_the_nearest_Ir_site_A": 0.16, "Bader_charge_e": 1.13}, "emptiest_Ir_site_before_it_was_emptied": {"height_A": -3.35, "neighbours_A": {"Ir": [2.69, 2.7, 2.7, 2.7, 2.7, 2.71, 2.71, 2.72, 2.73, 2.73, 2.73, 2.74]}, "next_atom_beyond_those_A": 3.8, "Voronoi_volume_A3": 14.2}, "nearest_atom_to_that_site_now_A": 2.57, "Sn_to_that_A": 2.57, "over_the_lowest_form_eV": {"r²SCAN": 0.79}}, {"form": "D", "Sn": {"height_A": -3.24, "neighbours_A": {"Ir": [2.66, 2.67, 2.73, 2.74, 2.76, 2.76, 2.8, 2.8, 2.81, 2.84, 2.85, 2.95]}, "next_atom_beyond_those_A": 3.8, "Voronoi_volume_A3": 15.2, "from_the_nearest_Ir_site_A": 0.13, "Bader_charge_e": 1.17}, "emptiest_Ir_site_before_it_was_emptied": {"height_A": -1.14, "neighbours_A": {"Si": [2.41], "Ir": [2.67, 2.69, 2.72, 2.72, 2.72, 2.72, 2.73, 2.74, 2.77]}, "next_atom_beyond_those_A": 3.35, "Voronoi_volume_A3": 14.8}, "nearest_atom_to_that_site_now_A": 2.32, "Sn_to_that_A": 3.68, "over_the_lowest_form_eV": {"r²SCAN": 1.49}}], "lowest_form_over_the_lowest_state_of_Sn_here_eV": {"r²SCAN": 1.03, "PBEsol": 1.26, "RPBE": 0.96}, "main_hops": [{"hop": 1, "between_forms": ["C", "B"], "atoms_that_move_A": [["Sn", 2.44]], "Sn_at_the_top": {"height_A": -3.28, "neighbours_A": {"Ir": [2.5, 2.5, 2.55, 2.56]}, "next_atom_beyond_those_A": 2.88, "Voronoi_volume_A3": 18.3, "Bader_charge_e": 1.15}, "top_over_its_two_ends_eV": {"r²SCAN": [0.95, 1.0]}, "top_over_the_lowest_form_eV": {"r²SCAN": 1.74}}, {"hop": 2, "between_forms": ["one that isn't listed", "one that isn't listed"], "atoms_that_move_A": [["Ir", 2.6]], "Ir_at_the_top": {"height_A": -2.15, "neighbours_A": {"Ir": [2.48, 2.52, 2.52, 2.54, 2.67, 2.88, 2.98, 2.99]}, "next_atom_beyond_those_A": 3.42, "Voronoi_volume_A3": 17.8, "Bader_charge_e": 0.03}, "top_over_the_lowest_form_eV": {"r²SCAN": 3.06}}, {"hop": 3, "between_forms": ["one that isn't listed", "one that isn't listed"], "atoms_that_move_A": [["Ir", 2.28]], "Ir_at_the_top": {"height_A": -1.19, "neighbours_A": {"Si": [2.38], "Ir": [2.43, 2.5, 2.55, 2.81, 2.86]}, "next_atom_beyond_those_A": 3.29, "Voronoi_volume_A3": 18.3, "Bader_charge_e": -0.46}, "top_over_the_lowest_form_eV": {"r²SCAN": 3.08}}, {"hop": 4, "between_forms": ["B", "D"], "atoms_that_move_A": [["Ir", 2.61]], "Ir_at_the_top": {"height_A": -2.24, "neighbours_A": {"Ir": [2.48, 2.51, 2.53, 2.58, 2.78, 2.82, 2.88], "Sn": [2.93]}, "next_atom_beyond_those_A": 3.42, "Voronoi_volume_A3": 17.7, "Bader_charge_e": -0.01}, "top_over_its_two_ends_eV": {"r²SCAN": [2.37, 1.62]}, "top_over_the_lowest_form_eV": {"r²SCAN": 3.11}}], "lowest_route_along_[-101]": {"hops_in_a_repeat": 20, "repeat_A": {"[-101]": 2.72, "[1-21]": 4.71}, "highest_hop": 4, "migration_barrier_eV": {"r²SCAN": 3.11, "PBEsol": 3.39, "RPBE": 2.93}}, "lowest_route_along_[1-21]": {"hops_in_a_repeat": 20, "repeat_A": {"[-101]": 2.72, "[1-21]": 4.71}, "highest_hop": 4, "migration_barrier_eV": {"r²SCAN": 3.11, "PBEsol": 3.39, "RPBE": 2.93}}}, {"defect": "Sn as an interstitial, or on a site beside an interstitial Ir atom", "not_calculated": "The learned potential put this defect's forms, and any routes that it found, over 1 eV above another's."}], "result": {"in the perfect crystal": {"carried_in_r²SCAN_by": "Sn in place of Ir, with one Ir vacancy", "activation_energy_eV": {"r²SCAN": 3.88, "PBEsol": 4.21, "RPBE": 3.62}}, "along [-101]": {"carried_in_r²SCAN_by": "Sn in place of Ir, with one Ir vacancy", "activation_energy_eV": {"r²SCAN": 4.14, "PBEsol": 4.65, "RPBE": 3.9}}, "along [1-21]": {"carried_in_r²SCAN_by": "Sn in place of Ir, with one Ir vacancy", "activation_energy_eV": {"r²SCAN": 4.14, "PBEsol": 4.65, "RPBE": 3.9}}, "segregation_energy_eV_negative_if_bound": {"r²SCAN": -0.72, "PBEsol": -0.72, "RPBE": -0.7}, "easiest_top_over_the_lowest_state_in_the_perfect_crystal_eV": {"r²SCAN": 3.41, "PBEsol": 3.93, "RPBE": 3.2}, "easiest_direction_less_the_perfect_crystal_eV": {"r²SCAN": 0.26, "PBEsol": 0.44, "RPBE": 0.28}, "agreement": "The methods agree on the sign. In r²SCAN, PBEsol and RPBE the activation energy is higher along the interface. They span 0.18 eV, or 41% of the largest.", "with_the_segregation_energy_counted": {"about": "That difference plus the segregation energy is the change in the activation energy of the flux of Sn, while it's dilute and in equilibrium with the perfect crystal. A strongly bound one soon fills its sites, and then gains less.", "easiest_direction_less_the_perfect_crystal_eV": {"r²SCAN": -0.47, "PBEsol": -0.28, "RPBE": -0.42}, "agreement": "The methods agree on the sign. In r²SCAN, PBEsol and RPBE that flux has a lower activation energy along the interface. They span 0.19 eV, or 40% of the largest."}, "log10_rates": {"about": "The common logarithm of (kT/h) exp(−E/kT), per second, with that activation energy as E. The prefactor is assumed, and entropies and correlation are left out, so it may be off by a few powers of ten.", "at_100_C": {"easiest direction": {"r²SCAN": -43.0, "PBEsol": -49.9, "RPBE": -39.8, "spread": 10.1}, "perfect crystal": {"r²SCAN": -39.5, "PBEsol": -44.0, "RPBE": -36.0, "spread": 8.0}}, "at_400_C": {"easiest direction": {"r²SCAN": -17.8, "PBEsol": -21.7, "RPBE": -16.1, "spread": 5.6}, "perfect crystal": {"r²SCAN": -15.9, "PBEsol": -18.4, "RPBE": -14.0, "spread": 4.4}}}}, "structures": {"of": "Sn in place of Ir, with one Ir vacancy, at the interface, relaxed in r²SCAN", "cell_A": [[8.1561, 4.7089, 0.0], [-8.1561, 4.7089, 0.0], [0.0, 0.0, 23.4848]], "interface_at_z_A": 11.74, "symbols": "Si Si Si C C C Si Si Si C C C Si Si Si C C C Ir Ir Ir Ir Ir Ir Ir Ir Ir Ir Ir Ir Si Si Si C C C Si Si Si C C C Si Si Si C C C Si Si Si C C C Si Si Si C C C Si Si Si C C C Si Si Si C C C Si Si Si C C C Si Si Si C C C Ir Ir Ir Ir Ir Ir Ir Ir Ir Ir Ir Ir Ir Ir Ir Ir Ir Ir Ir Ir Ir Ir Ir Ir Ir Ir Ir Ir Ir Ir Ir Ir Ir Ir Ir Ir Ir Ir Ir Ir Ir Ir Ir Ir Ir Ir Ir Ir Ir Ir Ir Ir Ir Ir Ir Ir Ir Ir Sn", "lowest_form_A": [[2.73, 1.57, 20.45], [-2.7, 4.69, 20.45], [-0.01, 3.13, 20.45], [-1.8, 3.13, 20.97], [0.91, 1.56, 21.09], [0.91, 4.7, 21.06], [0.01, 6.28, 20.45], [-5.42, 9.4, 20.45], [-2.72, 7.84, 20.45], [-4.52, 7.84, 20.97], [-1.8, 6.27, 21.09], [-1.8, 9.41, 21.06], [5.45, 6.28, 20.45], [0.02, 9.4, 20.45], [2.71, 7.84, 20.45], [0.91, 7.84, 20.97], [3.63, 6.27, 21.09], [3.63, 9.41, 21.06], [0.9, 3.14, 23.01], [2.29, 0.78, 23.01], [4.99, 0.76, 23.01], [-1.8, 3.13, 23.06], [-1.82, 7.85, 23.01], [-0.43, 5.49, 23.01], [2.27, 5.46, 23.01], [-4.52, 7.84, 23.06], [3.62, 7.85, 23.01], [5.01, 5.49, 23.01], [7.7, 5.46, 23.01], [0.91, 7.84, 23.06], [2.83, 1.56, 12.94], [2.71, 4.67, 12.87], [-0.04, 3.22, 12.94], [-1.81, 3.12, 13.6], [0.91, 1.56, 13.45], [0.93, 4.71, 13.61], [0.92, 4.7, 15.46], [-1.81, 3.13, 15.46], [0.91, 1.56, 15.4], [-0.89, 1.56, 16.06], [-0.9, 4.71, 16.05], [1.82, 3.12, 16.06], [1.82, 3.12, 17.94], [-0.89, 1.56, 17.94], [-0.9, 4.7, 17.94], [-2.72, 4.71, 18.56], [0.02, 3.13, 18.56], [2.72, 1.55, 18.56], [0.09, 6.27, 12.89], [-0.05, 9.32, 12.94], [-2.75, 7.91, 12.89], [-4.52, 7.85, 13.6], [-1.8, 6.27, 13.4], [-1.82, 9.41, 13.61], [-1.81, 9.41, 15.46], [-4.52, 7.84, 15.46], [-1.8, 6.27, 15.4], [-3.61, 6.27, 16.05], [-3.62, 9.41, 16.06], [-0.9, 7.83, 16.05], [-0.9, 7.83, 17.94], [-3.61, 6.27, 17.94], [-3.62, 9.41, 17.94], [-5.44, 9.41, 18.56], [-2.7, 7.84, 18.56], [0.0, 6.26, 18.56], [5.48, 6.27, 12.87], [5.4, 9.33, 12.89], [2.71, 7.87, 12.87], [0.92, 7.83, 13.6], [3.63, 6.27, 13.45], [3.63, 9.39, 13.61], [3.63, 9.4, 15.46], [0.92, 7.83, 15.46], [3.63, 6.27, 15.39], [1.83, 6.27, 16.06], [1.81, 9.41, 16.06], [4.54, 7.83, 16.06], [4.54, 7.83, 17.94], [1.83, 6.27, 17.94], [1.82, 9.41, 17.94], [0.0, 9.41, 18.56], [2.74, 7.84, 18.56], [5.44, 6.26, 18.56], [2.27, 2.33, 1.74], [0.91, 4.7, 1.68], [-1.81, 4.71, 1.74], [-0.43, 2.34, 1.74], [3.64, 1.56, 3.94], [2.27, 3.91, 3.93], [-0.45, 3.92, 3.94], [0.91, 1.56, 3.97], [4.99, 0.78, 6.16], [-1.82, 3.14, 6.17], [0.93, 3.13, 6.16], [2.27, 0.76, 6.16], [-1.79, 4.7, 8.4], [-0.47, 2.36, 8.34], [2.3, 2.35, 8.34], [0.93, 4.7, 8.4], [-0.4, 3.85, 10.62], [3.56, 1.56, 10.62], [2.37, 4.1, 10.57], [-0.45, 7.04, 1.74], [-1.81, 9.41, 1.68], [-4.53, 9.42, 1.74], [-3.15, 7.05, 1.74], [0.92, 6.27, 3.94], [-0.44, 8.62, 3.94], [-3.16, 8.63, 3.94], [-1.81, 6.27, 3.96], [2.27, 5.48, 6.16], [-4.51, 7.85, 6.17], [-1.79, 7.84, 6.16], [-0.45, 5.48, 6.16], [-4.51, 9.44, 8.38], [-3.17, 7.04, 8.4], [-0.45, 7.06, 8.4], [-1.81, 9.42, 8.4], [-3.14, 8.57, 10.59], [-1.8, 6.27, 10.63], [0.86, 6.27, 10.59], [-0.41, 8.69, 10.62], [4.98, 7.04, 1.74], [3.63, 9.41, 1.68], [0.9, 9.42, 1.74], [2.28, 7.05, 1.74], [6.35, 6.26, 3.93], [4.99, 8.62, 3.94], [2.28, 8.63, 3.93], [3.63, 6.27, 3.97], [7.7, 5.5, 6.16], [0.92, 7.82, 6.17], [3.64, 7.84, 6.16], [5.0, 5.48, 6.16], [0.91, 9.38, 8.34], [2.29, 7.03, 8.38], [4.96, 7.05, 8.39], [3.63, 9.4, 8.39], [2.39, 8.45, 10.57], [6.14, 6.26, 10.57], [5.02, 8.67, 10.59], [0.92, 1.56, 10.64]], "top_of_the_easiest_route_A": [[2.73, 1.57, 20.45], [-2.7, 4.69, 20.45], [-0.01, 3.13, 20.45], [-1.8, 3.13, 20.97], [0.91, 1.56, 21.09], [0.91, 4.7, 21.06], [0.01, 6.28, 20.45], [-5.42, 9.4, 20.45], [-2.72, 7.84, 20.45], [-4.52, 7.84, 20.97], [-1.8, 6.27, 21.09], [-1.8, 9.41, 21.06], [5.45, 6.28, 20.45], [0.02, 9.4, 20.45], [2.71, 7.84, 20.45], [0.91, 7.84, 20.97], [3.63, 6.27, 21.09], [3.63, 9.41, 21.06], [0.9, 3.14, 23.01], [2.29, 0.78, 23.01], [4.99, 0.76, 23.01], [-1.8, 3.13, 23.06], [-1.82, 7.85, 23.01], [-0.43, 5.49, 23.01], [2.27, 5.46, 23.01], [-4.52, 7.84, 23.06], [3.62, 7.85, 23.01], [5.01, 5.49, 23.01], [7.7, 5.46, 23.01], [0.91, 7.84, 23.06], [2.79, 1.54, 12.9], [2.69, 4.63, 12.96], [-0.02, 3.13, 13.0], [-1.82, 3.1, 13.64], [0.91, 1.52, 13.47], [0.89, 4.71, 13.58], [0.9, 4.69, 15.46], [-1.82, 3.1, 15.48], [0.91, 1.53, 15.42], [-0.9, 1.54, 16.07], [-0.92, 4.69, 16.07], [1.8, 3.11, 16.06], [1.81, 3.12, 17.94], [-0.9, 1.55, 17.95], [-0.91, 4.69, 17.95], [-2.72, 4.7, 18.56], [0.01, 3.12, 18.56], [2.71, 1.54, 18.55], [-0.04, 6.24, 12.92], [-0.04, 9.33, 12.89], [-2.76, 7.86, 12.93], [-4.54, 7.82, 13.63], [-1.88, 6.24, 13.5], [-1.81, 9.38, 13.61], [-1.81, 9.39, 15.46], [-4.54, 7.82, 15.48], [-1.83, 6.25, 15.43], [-3.63, 6.25, 16.07], [-3.63, 9.4, 16.06], [-0.91, 7.81, 16.05], [-0.9, 7.82, 17.94], [-3.62, 6.26, 17.95], [-3.63, 9.4, 17.95], [-5.44, 9.41, 18.56], [-2.71, 7.83, 18.56], [0.0, 6.25, 18.56], [5.51, 6.24, 12.9], [5.4, 9.31, 12.92], [2.68, 7.87, 12.87], [0.89, 7.78, 13.54], [3.63, 6.26, 13.44], [3.61, 9.37, 13.6], [3.62, 9.38, 15.46], [0.9, 7.81, 15.43], [3.63, 6.26, 15.41], [1.82, 6.26, 16.05], [1.8, 9.38, 16.05], [4.53, 7.81, 16.07], [4.53, 7.82, 17.95], [1.82, 6.26, 17.94], [1.81, 9.39, 17.94], [-0.0, 9.4, 18.56], [2.73, 7.83, 18.56], [5.44, 6.25, 18.56], [2.27, 2.34, 1.74], [0.92, 4.7, 1.67], [-1.8, 4.72, 1.73], [-0.43, 2.35, 1.74], [3.63, 1.57, 3.91], [2.28, 3.92, 3.94], [-0.43, 3.92, 3.93], [0.92, 1.57, 3.96], [4.99, 0.81, 6.12], [-1.77, 3.13, 6.17], [0.92, 3.16, 6.17], [2.28, 0.79, 6.14], [-0.4, 2.31, 8.39], [2.28, 2.37, 8.33], [-0.41, 3.68, 10.78], [1.05, 1.55, 10.53], [3.63, 1.5, 10.6], [2.51, 3.82, 10.79], [-0.45, 7.05, 1.73], [-1.8, 9.42, 1.68], [-4.53, 9.43, 1.74], [-3.14, 7.05, 1.74], [0.93, 6.28, 3.92], [-0.44, 8.63, 3.93], [-3.16, 8.63, 3.93], [-1.8, 6.28, 3.95], [2.27, 5.5, 6.15], [-4.54, 7.87, 6.18], [-1.79, 7.85, 6.16], [-0.41, 5.51, 6.11], [-4.61, 9.42, 8.4], [-3.17, 7.11, 8.35], [-0.44, 7.13, 8.36], [-1.81, 9.43, 8.37], [-2.98, 8.42, 10.62], [-1.22, 6.27, 10.85], [1.02, 5.33, 9.5], [-0.38, 8.77, 10.59], [4.98, 7.05, 1.75], [3.64, 9.41, 1.67], [0.91, 9.43, 1.75], [2.28, 7.06, 1.74], [6.36, 6.26, 3.93], [5.0, 8.64, 3.92], [2.29, 8.64, 3.93], [3.64, 6.28, 3.96], [7.72, 5.5, 6.16], [0.92, 7.85, 6.17], [3.67, 7.86, 6.15], [4.99, 5.49, 6.16], [0.96, 9.43, 8.39], [2.32, 7.13, 8.31], [4.99, 7.06, 8.37], [3.67, 9.45, 8.35], [2.36, 8.57, 10.59], [3.55, 6.24, 10.53], [6.21, 6.24, 10.6], [5.13, 8.72, 10.63], [-1.64, 4.74, 8.44]]}, "run_times": ["search for forms and paths on the learned potential PET-MAD, 19 runs (107 to 144 atoms): 2 to 4,527 s each on 8 vCPUs (AMD EPYC, Intel Xeon).", "search for forms and paths on the learned potential PET-MAD, 2 runs (143 to 145 atoms): 1,858 to 10,101 s each on 16 vCPUs (AMD EPYC).", "force constants on the learned potential PET-MAD, from which DFT's optimiser starts, 13 runs (143 to 144 atoms): 47 to 191 s each on 8 vCPUs (AMD EPYC, Intel Xeon).", "r²SCAN relaxations of forms, paths and saddles in the DFT code, 19 runs (143 to 144 atoms): 11 to 137 s each on one H100.", "r²SCAN single point, with a search for lower electronic states, in the DFT code, 14 runs (107 to 144 atoms): 45 to 74 s each on one H100.", "PBEsol stresses of the perfect crystal, for its lattice, in the DFT code (1 atoms): 5 s on 16 vCPUs (AMD EPYC).", "PBEsol single point, with a search for lower electronic states, in the DFT code, 7 runs (107 to 144 atoms): 20 to 26 s each on one H100.", "RPBE stresses of the perfect crystal, for its lattice, in the DFT code (1 atoms): 5 s on 16 vCPUs (AMD EPYC).", "RPBE single point, with a search for lower electronic states, in the DFT code, 7 runs (107 to 144 atoms): 21 to 28 s each on one H100.", "r²SCAN single point, with a search for lower electronic states, in the DFT code, 2 runs (108 to 144 atoms): 42 to 49 s each on one H200.", "PBEsol single point, with a search for lower electronic states, in the DFT code, 2 runs (108 to 144 atoms): 110 to 323 s each on 16 vCPUs (AMD EPYC).", "RPBE single point, with a search for lower electronic states, in the DFT code, 2 runs (108 to 144 atoms): 113 to 300 s each on 16 vCPUs (AMD EPYC).", "r²SCAN relaxations of forms, paths and saddles in the DFT code, 5 runs (107 to 108 atoms): 376 to 874 s each on 8 vCPUs (AMD EPYC 9755)."]}